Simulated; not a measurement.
{"formula": "WRu5", "space_group": "P-62m", "property": "relaxed structure and formation energy", "method": {"name": "r²SCAN", "program": "dft", "known_error": "On alloys and other crystals with few anions or none in our tests, it missed measured formation enthalpies by 0.05 eV per atom and volumes by 1.5% on average. Its competing phases and elements may have used any of our builds. Put on one zero, their energies agreed within 0.13 meV per atom in nine of ten, but about one magnetic run in fifty ended in another state."}, "notes": ["A learned potential took the relaxation's first steps, and DFT finished it. No distortion of lower symmetry was looked for, except any that an order of spins or orbitals brings, so the crystal may be unstable against one.", "The values with spin–orbit coupling rest on a further run, with no atom moved. All the others leave it out.", "The hull is built from a list of measured and predicted phases of these elements, in the same method. Most of those were relaxed by a learned potential and then loosely by DFT, which in a few left the potential's cell as it was.", "In our tests the cohesive energies of 22 transition metals missed by 0.4 eV per atom on average, and a compound carries its elements' errors in proportion.", "The states at the Fermi level are averaged over about 0.1 eV.", "A label such as Ru1 counts that element's sites, in the structure's order.", "The formation energy is relative to bcc W and hcp Ru.", "Our list of phases has no other structure of this formula, so none was compared."], "values": {"formation_energy_eV_per_atom": -0.028, "energy_above_hull_meV_per_atom": 20, "cohesive_energy_eV_per_atom": 6.6, "band_gap_eV": 0.0, "states_at_fermi_level_per_eV_per_atom": 0.73, "unenhanced_sommerfeld_coefficient_mJ_per_K2_per_mol_of_atoms": 1.73, "density_g_per_cm3": 13.75, "volume_Å3_per_atom": 13.87, "magnetic_order": "none", "formation_energy_with_spin_orbit_eV_per_atom": -0.025, "band_gap_with_spin_orbit_eV": 0.0, "states_at_fermi_level_with_spin_orbit_per_eV_per_atom": 0.74, "dimensions_of_bonding": 3, "is_polar": false, "nearest_neighbours_Å": {"Ru–Ru": 2.66, "W–Ru": 2.68}, "neighbours": {"W": "12 Ru (6 at 2.68 and 6 at 2.73 Å) [anticuboctahedron]", "Ru1": "9 Ru (6 at 2.66 and 3 at 2.73 Å) and 3 W at 2.73 Å [anticuboctahedron]", "Ru2": "10 Ru (4 at 2.66, 4 at 2.71 and 2 at 2.78 Å) and 2 W at 2.68 Å [anticuboctahedron]"}, "lowest_mixture_of_other_formulas": [{"formula": "W3Ru13", "space_group": "P-6m2", "share_of_atoms": 0.667, "formation_energy_eV_per_atom": -0.052, "structure_is_from": "our own calculations"}, {"formula": "WRu7", "space_group": "P-3m1", "share_of_atoms": 0.333, "formation_energy_eV_per_atom": -0.039, "structure_is_from": "our own calculations"}], "energy_above_that_mixture_meV_per_atom": 20}, "structure": {"cell": {"a": 4.73, "c": 4.296}, "sites": [["W", "1a", 0, 0, 0], ["Ru", "2c", "1/3", "2/3", 0], ["Ru", "3g", 0.339, 0, 0.5]], "relaxed_in": "r²SCAN", "before_relaxation": {"source": "a calculated one from the Alexandria database", "space_group": "P-62m", "cell": {"a": 4.766, "c": 4.343}, "sites": [["W", "1a", 0, 0, 0], ["Ru", "2c", "1/3", "2/3", 0], ["Ru", "3g", 0.3382, 0, 0.5]]}}, "notes_on_the_results": {"notes": ["The relaxed crystal is itself among the listed phases, one from Alexandria.", "No lower state came from starting with parallel or opposed spins."]}, "run_times": {"relaxation_and_ground_state": ["The learned potential PET-MAD, first guess at the structure, which DFT may not use (6 atoms): 25 s on 4 vCPUs (AMD EPYC).", "r²SCAN single point, 11 runs: from 5 s (6 atoms, 8×8×8 k-mesh, light settings) to 51 s (12 atoms, 256 k-points, spin-polarised, light settings) on 4 vCPUs, summing to 3.6 min.", "r²SCAN relaxation (6 atoms, 576 k-points, 6 steps): 12 s on 4 vCPUs (Intel Xeon 6975P-C).", "r²SCAN single point with band energies (6 atoms, 9×9×9 k-mesh, bands at 210 k-points): 16 s on 4 vCPUs (Intel Xeon 6975P-C).", "r²SCAN single point with density of states (6 atoms, 252 k-points, 2,016-point k-mesh for the density of states): 8 s on 4 vCPUs (AMD EPYC 9R45).", "r²SCAN+SOC single point with density of states (6 atoms, 252 k-points, 2,016-point k-mesh for the density of states): 41 s on 4 vCPUs (Intel Xeon Platinum 8488C).", "Together these used 21 vCPU-minutes."]}}